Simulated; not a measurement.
{"formula": "AgCuHgSnTe4", "space_group": "I-4", "property": "band gap", "method": {"name": "HSE06, without phonons or spin–orbit coupling, but for the values that name the coupling", "program": "dft", "known_error": "In our tests on 80 compounds of Cu or Ag, HSE06 missed the measured gap by 0.35 eV on average, and was usually too narrow."}, "notes": ["The change that spin–orbit coupling makes to the gap is from HSE06 made self-consistent with it.", "The remaining notes are on the crystal's structure and ground state.", "r²SCAN+rVV10 puts Cu's and Ag's filled d levels too high, so such a compound's gap is typically 0.6 to 1.1 eV too narrow, and can close."], "caution": "Some of these results are doubtful; see the notes after them.", "structure": {"cell": {"a": 6.367, "c": 12.411}, "sites": [["Ag", "2a", 0, 0, 0], ["Cu", "2b", 0, 0, 0.5], ["Hg", "2c", 0, 0.5, 0.25], ["Sn", "2d", 0, 0.5, 0.75], ["Te", "8g", 0.2331, 0.2397, 0.6133]], "relaxed_in": "r²SCAN+rVV10", "starting_structure": "a calculated one from the Open Quantum Materials Database"}, "values": {"band_gap_eV": 0.29, "gap_type": "direct", "valence_top_at": "Γ", "conduction_bottom_at": "Γ", "least_direct_gap_eV": 0.29, "band_gap_with_spin_orbit_eV": 0.0}, "ground_state": {"method": "r²SCAN+rVV10", "program": "dft", "energy_above_hull_meV_per_atom": 10, "band_gap_eV": 0.0, "band_gap_with_spin_orbit_eV": 0.0, "magnetic_order": "none"}, "notes_on_the_results": {"notes": ["With the coupling, any gap is under 0.05 eV."]}, "run_times": {"this_property": ["HSE06 single point with band energies, 7 runs (8 atoms): from 57 s (4×4×4 k-mesh, bands at 3 k-points) to 2.1 min (75 k-points, bands at 1 k-point) on 16 vCPUs, summing to 8.6 min.", "HSE06 single point, 5 runs (8 atoms): from 23 s (32 k-points) to 57 s (4×4×4 k-mesh) on 16 vCPUs, summing to 3.6 min.", "HSE06+SOC single point (8 atoms, 4×4×4 k-mesh): 6.0 min on 16 vCPUs (AMD EPYC).", "HSE06+SOC single point with band energies, 4 runs (8 atoms, 4×4×4 k-mesh, bands at 3 k-points): 3.9 to 4.1 min each on 32 vCPUs (AMD EPYC), summing to 16 min.", "Together these used 13 vCPU-hours."]}}